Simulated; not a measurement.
{"formula": "Au3Sn2Sb2", "space_group": "C2/m", "property": "electric field gradients and quadrupole couplings", "method": {"name": "r²SCAN+rVV10", "program": "dft", "known_error": "These runs use's own PAW data, which differ from the ground state's."}, "notes": ["The gradients are for atoms at rest. Vzz is the tensor's principal value of largest size. A coupling is the size of eQVzz/h, for the isotope's tabulated quadrupole moment Q (Stone, IAEA, INDC(NDS)-0833, 2021). A site's number counts its element's sites in the structure's order.", "Spin–orbit coupling is left out, which can move the gradients at and beside Au, Sn and Sb. In our tests it moved some heavy elements' by next to nothing, and Bi's in Bi₂Se₃ by over half."], "caution": "Some of these results are doubtful; see the notes after them.", "structure": {"cell": {"a": 13.652, "b": 4.3, "c": 5.859, "beta": 94.41}, "sites": [["Au", "2a", 0, 0, 0], ["Au", "4i", 0.1841, 0, 0.7371], ["Sn", "4i", 0.1906, 0, 0.2523], ["Sb", "4i", 0.4504, 0, 0.2782]], "relaxed_in": "r²SCAN+rVV10", "starting_structure": "a calculated one from the Alexandria database"}, "values": {"sites": {"Au1": {"Vzz_1e21_V_per_m2": 6.45, "asymmetry": 0.63, "Vzz_axis": "at 80° to its shortest bond (to Sb)", "isotope": "197Au", "quadrupole_coupling_size_MHz": 85.3, "highest_NQR_line_MHz": 45.3}, "Au2": {"Vzz_1e21_V_per_m2": 10.0, "asymmetry": 0.86, "Vzz_axis": "along c (towards a neighbouring Sn)", "isotope": "197Au", "quadrupole_coupling_size_MHz": 133, "highest_NQR_line_MHz": 74.1}, "Sn": {"Vzz_1e21_V_per_m2": -5.46, "asymmetry": 0.25}, "Sb": {"Vzz_1e21_V_per_m2": 10.1, "asymmetry": 0.45, "isotope": "121Sb", "quadrupole_coupling_size_MHz": 133, "highest_NQR_line_MHz": 38.5}}}, "ground_state": {"method": "r²SCAN+rVV10", "program": "dft", "energy_above_hull_meV_per_atom": 59, "magnetic_order": "none"}, "notes_on_the_results": {"notes": ["At Au2, a coarser mesh of k-points changes the gradient by 9%.", "By Löwdin's projections in the DFT code, Au1's d orbitals hold 9.61 electrons, and dxy + dx²−y² − (dxz + dyz)/2 − dz² is −0.02, with z along the axis of Vzz; Au2's d orbitals hold 9.60 electrons, and dxy + dx²−y² − (dxz + dyz)/2 − dz² is −0.03, with z along the axis of Vzz. These counts move charge from anions to cations, so they compare only between sites with like neighbours, and to about 0.03 electron. A positive imbalance makes Vzz more positive, but uneven p orbitals, which aren't counted, often outweigh it.", "The gradient at Au1 and Au2 is less sure than the known error says. Those of linear gold(I) were 11 to 38% too small, and those of square-planar gold(III) up to 1.9 mm/s off, most of all where the measured one is near zero.", "At Sn and Sb, a coarser mesh of k-points may change the gradient by up to a quarter, or by 0.04 × 10²¹ V/m² where it is small.", "Where the asymmetry is near 1, Vzz's sign and axis say little.", "The remaining notes are on the crystal's structure and ground state.", "Another structure of this formula, one from Alexandria in space group C2/m too but with its atoms arranged differently, lies 29 meV per atom below the crystal."]}, "run_times": {"this_property": ["r²SCAN+rVV10 single point with electric field gradients (7 atoms, 2,520 k-points): 36 s on 16 vCPUs (Intel Xeon).", "r²SCAN+rVV10 single point with electric field gradients on a coarser k-mesh as a check (7 atoms, 1,152 k-points): 77 s on 4 vCPUs (Intel Xeon).", "r²SCAN+rVV10 single point (7 atoms, 540 k-points): 11 s on 16 vCPUs (AMD EPYC).", "Together these used 18 vCPU-minutes."]}}